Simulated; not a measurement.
{"formula": "Ba5AgIn4", "space_group": "P4/mmm", "property": "electric field gradients and quadrupole couplings", "method": {"name": "r²SCAN", "program": "dft", "known_error": "In our tests on 74 crystals, 83 quadrupole couplings of various elements lay typically 10% from the measured ones, and within 25% four times in five, though small ones can be far off."}, "notes": ["Spin–orbit coupling is left out, which can move the gradients at and beside In. In our tests it moved some heavy elements' by next to nothing, and Bi's in Bi₂Se₃ by over half."], "caution": "Some of these results are doubtful; see the notes after them.", "structure": {"cell": {"a": 4.23, "c": 21.139}, "sites": [["Ba", "1a", 0, 0, 0], ["Ba", "2g", 0, 0, 0.2026], ["Ba", "2g", 0, 0, 0.4035], ["Ag", "1d", 0.5, 0.5, 0.5], ["In", "2h", 0.5, 0.5, 0.1045], ["In", "2h", 0.5, 0.5, 0.3018]], "relaxed_in": "r²SCAN", "starting_structure": "a calculated one from the Alexandria database"}, "values": {"sites": null}, "ground_state": {"method": "r²SCAN", "program": "dft", "energy_above_hull_meV_per_atom": 59, "magnetic_order": "none"}, "notes_on_the_results": {"notes": ["The gradients are for atoms at rest. Vzz is the tensor's principal value of largest size, in 10²¹ V/m², and η its asymmetry. C_Q is the size of eQVzz/h, for ¹¹⁵In, which has spin 9/2 and Q = +772 mb (Stone, IAEA, INDC(NDS)-0833, 2021). A site's number counts its element's sites in the structure's order. None is given as a value, since a gradient at In didn't settle.", "The gradient at In1 didn't settle, since its Vzz of about +0.12 changes by 0.11 on a coarser mesh of k-points.", "At In2, Vzz = −2.29 along c and η = 0, so ¹¹⁵In has C_Q = 42.7 MHz and its highest NQR line at 7.11 MHz. A coarser mesh of k-points changes it by 5%.", "By Löwdin's projections, In2's p orbital along the axis of Vzz holds 0.72 electrons, and the two across it 0.65 each on average. These counts move charge from anions to cations, so they compare only between sites with like neighbours, and to about 0.03 electron. In our tests an imbalance of under 0.2 electron followed the gradient poorly.", "Vzz at other sites: Ba1 −2.03, Ba2 +1.79, Ba3 +1.29, Ag −2.80.", "At another element's site that isn't called unsure, a coarser mesh of k-points may change the gradient by up to a quarter, or by 0.04 × 10²¹ V/m² where it is small."]}, "run_times": {"this_property": ["r²SCAN single point with electric field gradients, 2 runs (10 atoms): 12 s (484 k-points) and 21 s (1,176 k-points) on 16 vCPUs (AMD EPYC).", "r²SCAN single point (10 atoms, 256 k-points): 26 s on 4 vCPUs (AMD EPYC).", "Together these used 11 vCPU-minutes."]}}